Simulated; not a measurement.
{"formula": "Ca2La2PdPt2", "space_group": "C2/m", "property": "orbital make-up of the electronic states", "method": {"name": "r²SCAN, with Löwdin's projections of the states", "program": "our DFT code", "known_error": "In our tests on 61 crystals, our DFT code and VASP agreed within 0.05 eV on a centre and 1 point on a share nine times in ten, but another choice of orbitals often changes a share by 10 to 60% of itself, and typically moves a centre by 0.1 eV, or by 0.3 for an early metal's d and 0.7 for a metal's p."}, "notes": ["Our DFT code projects the states on free atoms' orbitals, made orthogonal by Löwdin's method, and our own script averages over energy, so counts and shares are approximate.", "A shell's centre is the mean energy of the middle 80% of its filled states, over all its element's atoms, and its marks are the means around their 10% and 90% points. Its count includes its share of the bonds, so a formally empty shell has one too.", "Energies are from the Fermi level, and states are counted down to −12 eV, or −17 for La 5d. A shell may have gaps between its marks, so its centre is a mean and needn't be a level. Weight in a distant band can pull a mark far out, and the centre too.", "Densities of states are of both spins, and are converged to about 5%, except beside narrow peaks and in dips. Those at the Fermi level are averaged over about 0.1 eV, so beside a steep edge they take in its tail.", "The rest of the states lies in shells that aren't named, such as most elements' outer s, or in no orbital, as between the atoms. Most metals' empty p shells aren't projected on, so their neighbours' counts and shares take in part of that weight.", "The empty d shell of Ca is projected on for the shares, and not for the counts.", "The d shells of Ca and La are wide enough to take in part of the neighbours' states, so their weight in the filled states and at the Fermi level can be too high.", "The f shell of La is empty in the free atom, so its count is mixed in from other states, and its weight in the filled states and at the Fermi level depends much on the projection.", "These states are calculated without spin–orbit coupling, which would split Pt 5d."], "structure": {"cell": {"a": 14.548, "b": 3.905, "c": 7.87, "beta": 116.39}, "sites": [["Ca", "4i", 0.2183, 0, 0.287], ["La", "4i", 0.4663, 0, 0.2466], ["Pd", "2a", 0, 0, 0], ["Pt", "4i", 0.1101, 0, 0.5418]], "relaxed_in": "r²SCAN", "starting_structure": "a calculated one from the Alexandria database"}, "values": {"filled_shells": {"La 5d": {"electrons_per_atom": 2.2, "centre_eV": -2.39, "lower_mark_eV": -4.3, "upper_mark_eV": -0.2}, "La 4f": {"electrons_per_atom": 0.2, "centre_eV": -2.61, "lower_mark_eV": -3.8, "upper_mark_eV": -0.4}, "Pd 4d": {"electrons_per_atom": 9.3, "centre_eV": -3.4, "lower_mark_eV": -4.0, "upper_mark_eV": -2.9}, "Pt 5d": {"electrons_per_atom": 9.2, "centre_eV": -3.19, "lower_mark_eV": -4.0, "upper_mark_eV": -2.4}}, "states_at_the_fermi_level_per_eV_per_atom": 0.5, "mean_states_per_eV_per_atom_in_ranges_from_the_fermi_level": {"−1.5 to 0 eV": 0.39, "−0.3 to 0 eV": 0.54, "0 to 0.3 eV": 0.52, "0 to 1.5 eV": 0.76}, "shares_at_the_fermi_level_percent": {"La 5d": 44, "Ca 3d": 16, "Pt 5d": 5, "La 4f": 3, "Pd 4d": 2, "the rest": 29}, "states_at_the_fermi_level_per_eV_per_atom_of_its_element": {"Ca 3d": 0.28, "La 5d": 0.78, "La 4f": 0.059, "Pd 4d": 0.08, "Pt 5d": 0.093}}, "ground_state": {"method": "r²SCAN", "program": "our DFT code", "energy_above_hull_meV_per_atom": 82, "magnetic_order": "none"}, "notes_on_the_results": {"notes": ["Within 1.5 eV of the Fermi level the density of states, per eV and atom and averaged over about 0.1 eV, is highest (0.99) at +1.15 eV. Within 1.5 eV of the Fermi level it is lowest (0.095) at −1.40 eV."]}, "run_times": {"this_property": ["Our DFT code, r²SCAN single point with density of states, 2 runs (7 atoms, 500 k-points, 3,240-point k-mesh for the density of states): 56 to 78 s each on 16 vCPUs (AMD EPYC).", "Of these, the runs added for the analysis of the shells (methods run: r²SCAN) used 21 vCPU-minutes.", "Of these, the runs added for the analysis of the Fermi level (methods run: r²SCAN) used 15 vCPU-minutes.", "A calculation may also rest on runs that weren't added for it."]}}